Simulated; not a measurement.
{"formula": "Sr2Pd3Bi4", "space_group": "I4/mmm", "property": "optical response and colour of a metal", "method": {"name": "r²SCAN+rVV10", "program": "dft", "known_error": "In our tests on 21 metals, its reflectance near 633 nm missed the measured one by 4 percentage points in the median, but by 19 to 28 in copper, TiN and AuAl₂, and in an earlier test by 38 in VN."}, "notes": ["The spectrum is that of independent particles, without local fields or spin–orbit coupling. The free electrons' damping isn't calculated, but taken as 0.1 eV. The transitions between bands are smeared by 0.1 eV, and their lifetimes, which would smooth peaks and dips, are left out.", "A reflectance is a flat surface's at normal incidence, and the colour is that of its mirror reflection in daylight. They and ε are means over polarisations. The film is free-standing and has that mean ε, and the sunlight is AM1.5G. The sphere is far smaller than the wavelength, and a value for a range is a mean over photon energy. The dip is the lowest clear local minimum from 390 to 750 nm, and its place is only rough.", "The lowest plasmon is taken as the first energy at which ε₁ rises through zero with an ε₂ under 2, or under 5 if that zero is sharp. The strongest peak of energy loss can lie far higher. Over 8 eV ε₁ often grazes zero, so the plasmon can be many eV wide, and another zero could have counted. Its energy hasn't been tested against measurement."], "structure": {"cell": {"a": 4.723, "c": 42.584}, "sites": [["Sr", "4e", 0, 0, 0.0548], ["Sr", "4e", 0, 0, 0.1874], ["Pd", "4c", 0, 0.5, 0], ["Pd", "4d", 0, 0.5, 0.25], ["Pd", "4e", 0, 0, 0.3458], ["Bi", "4e", 0, 0, 0.2824], ["Bi", "4e", 0, 0, 0.4626], ["Bi", "8g", 0, 0.5, 0.1199]], "relaxed_in": "r²SCAN+rVV10", "starting_structure": "a guess, made by putting other elements into another crystal's structure, and relaxing or resizing it with learned potentials"}, "values": {"unscreened_plasma_energy_of_free_electrons_eV": 3.65, "least_unscreened_plasma_energy_over_polarisations_eV": 1.07, "polarisation_of_plasmon_and_onset": "across c", "lowest_plasmon_eV": 11.68, "interband_onset_eV": null, "reflectance_percent": {"450 nm": 33, "550 nm": 47, "633 nm": 60, "650 nm": 61}, "permittivity_at_633_nm": {"ε1": -6.1, "ε2": 9.4}, "dip_in_reflectance": {"wavelength_nm": 480, "reflectance_percent": 31}, "interband_ε2": {"0.5 eV": 62, "0.75 eV": 45, "1 eV": 34, "1.25 eV": 28, "1.5 eV": 18, "2 eV": 8.8, "3 eV": 9.9, "5 eV": 6.9}, "plasmonic_quality_−ε1/ε2_at_633_nm": 0.65, "colour_CIELAB": {"L*": 75, "a*": 8, "b*": 17, "C*": 18}, "sunlight_absorbed_by_an_opaque_piece_percent": 41, "daylight_through_a_10_nm_film_percent": 50, "width_of_hyperbolic_range_eV": 0.0, "absorption_of_a_small_sphere_in_water_um2_per_um3": {"400 to 700 nm": 25, "700 to 1350 nm": 5.2}, "mean_interband_ε2_from_800_to_2500_nm": 35}, "ground_state": {"method": "r²SCAN+rVV10", "program": "dft", "energy_above_hull_meV_per_atom": 0, "magnetic_order": "none"}, "notes_on_the_results": {"notes": ["The free electrons' plasma energy is 3.65 eV (4.4 across c and 1.1 along c). The plasmon is given for light polarised across c, where the crystal conducts best. That polarisation's ε₁ first rises through zero at 2.56 eV, but with an ε₂ of 5.5 that is too damped to count as a plasmon. The lowest zero that is sharp, or has little loss, is the plasmon at 11.68 eV.", "Up to 8 eV, the mean ε₂ of the transitions between bands has a local peak of 10 at 3.2 eV. For light polarised across c, the ε₂ of the transitions between bands is already over 1 at 0.3 eV, the lowest energy that is looked at, so no onset is given. A clear window, in which it stays under 1 just above the plasmon, is looked for only where the plasmon lies under 5 eV.", "At 633 nm, by axis, ε is −8.1 + 8.2i across c and −2.0 + 12i along c. Depending on the polarisation, it reflects 65% across c and 49% along c, a contrast of 17 points by the unrounded values.", "Between 0.5 and 5 eV, a small sphere of it in water absorbs with its most prominent peak at 2.40 eV, where its cross-section for each volume is 36 μm² per μm³ and ε is −2.5 + 5.7i for the polarisation that absorbs most. By 5 eV that cross-section has risen further, to 64. The sphere's plasmon needs ε₁ near −3.5 and a small ε₂.", "From 0.3 eV, the lowest energy that is looked at, to 1.32 eV, ε₁ is negative for one polarisation and positive for another, and that is the widest of several such stretches. But to count as hyperbolic it has to be larger in size than ε₂ in both, and no such range is 0.05 eV wide. Within that stretch it comes nearest at 0.73 eV, where ε is −41 + 59i across c and 21 + 29i along c."]}, "run_times": {"this_property": ["r²SCAN+rVV10 single point with independent-particle optics (18 atoms, 121 k-points, 317 bands, k·p interpolation between the k-points): 82 s on 16 vCPUs (AMD EPYC)."]}}